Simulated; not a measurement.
{"step": "Ta(CH2)(CH3)2Cl2* → Ta(CH3)2Cl2* + CH2*", "face": "ε-TaN(10-11)", "about": "Part of a network of reactions for the thermal atomic layer deposition of TaN on itself. The slab was cut from the crystal at rev-vdW-DF2's lattice (a = 5.210, c = 2.913 Å), and is 9.2 Å thick, with its lowest 58% of atoms held and N outermost. In rev-vdW-DF2 it had the lowest surface energy of 12 endings with the film's own formula, of 4 low-index faces that aren't polar, each in its smallest cell. In rev-vdW-DF2's tests of this slab with Cl, CO and an adatom, a finer k-mesh than the energies' moved an energy of adsorption by up to 0.02 eV (0.7%), a wider cell (where the site was the same) by 0.006 eV (0.3%), and more held layers by 0.03 eV (1.1%), where the percentages are of those energies' mean size. Vibrations are taken on a rigid slab, so by the reduced mass the stretch of a bond to one of its N, other than H's, can be a quarter or more too low. The film is taken to be this form of the crystal, though it may grow in another, or be amorphous.", "method": "Plane-wave PAW DFT in our DFT code. rev-vdW-DF2 made the structures and vibrations, from starts that learned potentials proposed, and r²SCAN+rVV10, optB88-vdW and RPBE are single points on those structures. optB88-vdW is close kin to rev-vdW-DF2, so their agreement shows little, and RPBE has no dispersion, so it binds large fragments too weakly. A star marks what is adsorbed. Each fragment is alone in its cell on a clean face, where a film that grows is crowded and rough. Energies are electronic, with no zero-point energy unless they say so. The slab is Ta48N48, with its lowest 56 atoms held, in a cell of 1.12 nm² by 27.5 Å, with a dipole correction. Its k-mesh is 2×2 shifted for structures and 3×3 shifted for energies, which are extrapolated from a Gaussian smearing of 0.2 eV. Each energy had a search for lower electronic states. rev-vdW-DF2's also tested for a magnet, and the other methods have spin only where it found one. Wavenumbers are with the slab held still, so by the reduced mass the stretch of a bond to one of its atoms is too low, by up to about half where that atom is much the lighter. Reactants and products are each at their lowest found, and apart, from runs that aren't among those timed here. Atoms count as bonded within 1.22 times the sum of their covalent radii plus 0.1 Å, and hollows of different stacking aren't told apart.", "search": "The learned potential PET-MAD began 18 scans and 40 guesses with the bonds half made, and refined the lowest. DFT tried 1 of the lowest paths, and a lower one may exist. Moves between sites and conformers are taken to be faster than the step. One calculator jumped between all these structures, which is the likely cause of any warning on its trajectory's energy.", "known_errors": ["Against 15 barriers of small molecules on Ru, Rh, Ir and NiAl, derived from measurements (three are those of functionals that match molecular beams, one of them RPBE), the mean absolute error was 0.41 eV (46% of the mean size) in rev-vdW-DF2, 0.50 (55%) in r²SCAN+rVV10, 0.35 (39%) in optB88-vdW and 0.16 (18%) in RPBE. On average rev-vdW-DF2 put the 7 from the gas 0.56 eV (77%) too low, the 5 splittings on the surface 0.29 eV (31%) too low and the 3 recombinations 0.28 eV (22%) too high. In rev-vdW-DF2, 29 differences between them of over 0.2 eV (0.87 on average) were 58% off, and 86% had the right sign. So rev-vdW-DF2 missed our pass mark (0.2 eV and 25%, with differences under 50% off and 85% right in sign). RPBE met it. Trends between faces are barely tested. No measured case had a halogen, a precursor or a large ligand, or was on Mo or a silicide.", "In all 26 whole reactions that were checked against tabulated enthalpies (of metal halides, carbonyls and RuO₄), all four methods put the way from the gaseous precursor to the film too far uphill, by a mean 1.6 to 1.9 eV a molecule (47% to 57% of the mean size). Their spread doesn't show this error, and how it's shared among the steps is unknown.", "A random 162 steps were searched again on PET-MAD alone, about three times as hard and from another seed. In rev-vdW-DF2 its top was over 0.1 eV lower (about 14% of a typical barrier) in 24, and that much higher in 11. Only 10 of the lower ones were converged saddles that lead to the products, and those were at most 0.5 eV lower.", "As a test of the program alone, VASP made r²SCAN+rVV10 single points on the same structures for 1099 steps of smaller fragments without spin. Its barriers differed from our DFT code's by a mean 0.004 eV (0.6% of their mean size), and by at most 0.03."], "outcome": "The top is a saddle that was converged on DFT's forces, with a negative curvature along its mode. DFT relaxations from its two sides gave the structures before and after it. Those could stop at 0.05 eV/Å, so either may be a shelf and no true minimum.", "top_above_the_reactants_eV": {"rev-vdW-DF2": 0.57, "r²SCAN+rVV10": 0.65, "optB88-vdW": 0.54, "RPBE": 0.44, "range": "0.21 eV, 38% of their mean size (0.11 eV without RPBE)"}, "reaction_energy_eV": {"rev-vdW-DF2": -0.56, "r²SCAN+rVV10": -0.49, "optB88-vdW": -0.46, "RPBE": -0.43, "range": "0.13 eV, 27% of their mean size (0.10 eV without RPBE)", "signs": "agree"}, "rates": {"about": "By transition-state theory, at kT/h over the highest in free energy of the top and the two sides, with no tunnelling, diffusion or count of equivalent paths. Where two fragments meet, a constant is per site, and is to be multiplied by both coverages. The adsorbate's atoms vibrate harmonically on a rigid slab, with imaginary modes and those under 50 cm⁻¹ raised to that, which understates the entropy of what is loosely bound.", "°C": [200, 300, 400], "forward": {"rev-vdW-DF2_zero_point_change_to_the_top_eV": -0.04, "rev-vdW-DF2_prefactor_over_the_top_at_300_°C_per_s": "1.0e+13", "log10_rate_constant_per_s": {"rev-vdW-DF2": [7.2, 8.3, 9.0], "r²SCAN+rVV10": [6.5, 7.6, 8.5], "optB88-vdW": [7.6, 8.6, 9.3], "RPBE": [8.7, 9.5, 10.0], "range": [2.2, 1.9, 1.5], "range_without_RPBE": [1.1, 1.0, 0.8]}}, "backward": {"rev-vdW-DF2_zero_point_change_to_the_top_eV": -0.04, "rev-vdW-DF2_prefactor_over_the_top_at_300_°C_per_s": "8.6e+13", "log10_rate_constant_per_s": {"rev-vdW-DF2": [2.2, 4.3, 5.8], "r²SCAN+rVV10": [2.2, 4.3, 5.8], "optB88-vdW": [3.7, 5.6, 6.9], "RPBE": [5.1, 6.7, 7.8], "range": [2.9, 2.4, 2.0], "range_without_RPBE": [1.5, 1.3, 1.1]}}}, "in_rev-vdW-DF2": {"apart": {"Ta(CH2)(CH3)2Cl2*": "Ta to 1 N and 2 Ta; C to 2 Ta; Cl to 1 Ta; Cl to 2 Ta", "Ta(CH3)2Cl2*": "Ta to 2 N and 3 Ta; C to 1 Ta; H to 1 Ta; Cl to 1 Ta; Cl to 2 Ta", "CH2*": "C to 3 Ta; H to 1 Ta"}, "along_the_path": {"before": {"eV_against_the_top_on_the_structures_mesh": -0.55, "parting_Ta1–C2_Å": 2.18, "bonded": "Ta to 1 N and 2 Ta; C to 2 Ta; Cl to 1 Ta; Cl to 2 Ta"}, "top": {"eV_against_the_top_on_the_structures_mesh": 0.0, "parting_Ta1–C2_Å": 2.77, "bonded": "Ta to 1 N and 3 Ta; C to 2 Ta; Cl to 1 Ta (×2)"}, "after": {"eV_against_the_top_on_the_structures_mesh": -0.38, "parting_Ta1–C2_Å": 3.88, "bonded": "Ta to 1 N and 2 Ta; C to 2 Ta; Cl to 1 Ta; Cl to 2 Ta"}}, "at_the_top": {"bonds_to_the_slab_Å": {"Ta1–N(s)": [1.97], "Ta1–Ta(s)": [3.25, 3.43, 3.52], "C2–Ta(s)": [2.22, 2.25], "Cl13–Ta(s)": [2.58], "Cl14–Ta(s)": [2.54]}, "own_bonds_Å": {"Ta1–C2": 2.77, "Ta1–C5": 2.16, "Ta1–C9": 2.17, "Ta1–Cl13": 2.42, "Ta1–Cl14": 2.63}, "bader_charge_e": -0.9, "bader_charges_e": {"Ta1": 2.21, "C2": -0.96, "C5": -0.49, "C9": -0.46, "Cl13": -0.62, "Cl14": -0.66}, "work_function_eV": {"clean": 4.28, "with_it": 4.12}, "d_band_centre_of_the_bonded_atoms_when_clean_eV": 0.88, "largest_move_of_a_slab_atom_Å": 0.13, "wavenumbers_cm-1": "57i 37 50 79 97 102 128 153 162 165 185 202 206 234 246 292 405 426 442 484 503 525 544 560 571 612 713 1149 1162 1277 1362 1364 1367 1381 2824 2875 2903 2951 2968 2991 3008 3031", "structure_Å": "Ta1 0.00 0.00 1.92; C2 -1.08 2.26 0.75; H3 -0.45 2.79 1.49; H4 -2.06 2.00 1.21; C5 0.62 -1.77 2.99; H6 1.64 -1.68 3.40; H7 -0.07 -1.97 3.83; H8 0.59 -2.66 2.34; C9 0.23 1.55 3.43; H10 -0.76 1.90 3.78; H11 0.85 2.43 3.21; H12 0.71 1.00 4.26; Cl13 -2.26 -0.87 1.98; Cl14 2.58 0.45 1.63; Ta(s) -0.45 1.34 -1.20; Ta(s) 1.54 -1.37 -0.94; Ta(s) -1.73 -1.30 -0.51; N(s) 0.08 -0.33 -0.01; Ta(s) -1.74 3.98 -0.50; Ta(s) 3.67 1.36 -0.49"}}, "run_times": ["a search for a fragment's poses with the learned potential PET-MAD (110 atoms): 1,041 s on 16 vCPUs (AMD EPYC).", "a search for a step's saddles with the learned potential PET-MAD (110 atoms): 2,685 s on 16 vCPUs (Intel Xeon).", "rev-vdW-DF2 search for a saddle and its ends in our DFT code, with the learned potential PET-MAD choosing the steps (110 atoms): 2,957 s on 16 vCPUs (AMD EPYC).", "rev-vdW-DF2 relaxation of a slab in our DFT code (96 atoms): 72 s on 16 vCPUs (AMD EPYC).", "rev-vdW-DF2 single point on a slab in our DFT code, with a search for lower electronic states, 3 runs (96 to 110 atoms): 88 to 2,021 s each on 16 vCPUs (AMD EPYC, Intel Xeon).", "r²SCAN+rVV10 single point on a slab in our DFT code, with a search for lower electronic states, 2 runs (96 to 110 atoms): 280 to 839 s each on 16 vCPUs (AMD EPYC, Intel Xeon).", "optB88-vdW single point on a slab in our DFT code, with a search for lower electronic states, 2 runs (96 to 110 atoms): 127 to 134 s each on 16 vCPUs (AMD EPYC, Intel Xeon).", "RPBE single point on a slab in our DFT code, with a search for lower electronic states, 2 runs (96 to 110 atoms): 103 to 153 s each on 16 vCPUs (AMD EPYC, Intel Xeon).", "rev-vdW-DF2 force constants of an adsorbate by finite differences in our DFT code, 3 runs (110 atoms): 845 to 965 s each on 16 vCPUs (AMD EPYC, Intel Xeon)."]}